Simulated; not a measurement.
{"formula": "LaMgCu2Zn2", "space_group": "P-3m1", "property": "electric field gradients and quadrupole couplings", "method": {"name": "r²SCAN", "program": "dft", "known_error": "In our tests on 74 crystals, 83 quadrupole couplings of various elements lay typically 10% from the measured ones, and within 25% four times in five, though small ones can be far off."}, "notes": ["The gradients are for atoms at rest. Vzz is the tensor's principal value of largest size. A coupling is the size of eQVzz/h, for the isotope's tabulated quadrupole moment Q (Stone, IAEA, INDC(NDS)-0833, 2021)."], "caution": "Some of these results are doubtful; see the notes after them.", "values": {"sites": {"La": {"Vzz_1e21_V_per_m2": -7.53, "asymmetry": 0.0, "isotope": "139La", "quadrupole_coupling_size_MHz": 37.5, "highest_NQR_line_MHz": 8.03}, "Mg": {"Vzz_1e21_V_per_m2": 0.53, "asymmetry": 0.0, "isotope": "25Mg", "quadrupole_coupling_size_MHz": 2.56, "highest_NQR_line_MHz": 0.769}, "Cu": {"Vzz_1e21_V_per_m2": 3.01, "asymmetry": 0.0, "Vzz_axis": "along c (towards a neighbouring Zn)", "isotope": "63Cu", "quadrupole_coupling_size_MHz": 16.0, "highest_NQR_line_MHz": 8.02}, "Zn": {"Vzz_1e21_V_per_m2": 4.38, "asymmetry": 0.0, "isotope": "67Zn", "quadrupole_coupling_size_MHz": 12.9, "highest_NQR_line_MHz": 3.87}}}, "structure": {"cell": {"a": 4.301, "c": 6.981}, "sites": [["La", "1a", 0, 0, 0], ["Mg", "1b", 0, 0, 0.5], ["Cu", "2d", "1/3", "2/3", 0.3121], ["Zn", "2d", "1/3", "2/3", 0.6916]], "relaxed_in": "r²SCAN", "starting_structure": "a calculated one from the Alexandria database"}, "ground_state": {"method": "r²SCAN", "program": "dft", "energy_above_hull_meV_per_atom": 39, "magnetic_order": "none"}, "notes_on_the_results": {"notes": ["By Löwdin's projections, Cu's d orbitals hold 9.80 electrons, and dxy + dx²−y² − (dxz + dyz)/2 − dz² is 0.00, with z along the axis of Vzz. These counts move charge from anions to cations, so they compare only between sites with like neighbours, and to about 0.03 electron. A positive imbalance makes Vzz more positive, but uneven p orbitals, which aren't counted, often outweigh it.", "At La, Mg and Zn, a coarser mesh of k-points may change the gradient by up to a quarter, or by 0.04 × 10²¹ V/m² where it is small."]}, "run_times": {"this_property": ["r²SCAN single point with electric field gradients (6 atoms, 4,356 k-points): 18 s on 16 vCPUs (AMD EPYC).", "r²SCAN single point with electric field gradients (6 atoms, 2,025 k-points): 33 s on 4 vCPUs (AMD EPYC).", "r²SCAN single point (6 atoms, 972 k-points): 24 s on 4 vCPUs (AMD EPYC).", "Together these used 8.6 vCPU-minutes."]}}